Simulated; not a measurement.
{"formula": "AgCuInF6", "space_group": "C2/c", "property": "magnetic ordering temperature, exchange couplings and magnons", "method": {"name": "r²SCAN+U (U = 3 eV on Cu) fit to collinear orders' energies, with a classical Monte Carlo", "program": "The DFT code and UppASD 6.0.2", "known_error": "Our tests had too few crystals with such spins to give its error."}, "notes": ["These values belong to the calculated collinear order, which may well not be the real one, and another order would have others.", "The couplings are from the energies of collinear orders, with the relaxed crystal held. 15 runs were made, in cells of up to 36 atoms. The k-meshes have 16 to 40 points.", "The Curie–Weiss temperature is much rougher than an ordering temperature, and can have the wrong sign where couplings compete.", "With the same couplings, quantum spins S would have mean-field and Curie–Weiss temperatures (S + 1)/S times as large as these classical ones.", "With a U the couplings and magnons may still be too strong. Classical spins order too low, which can hide that in the temperature.", "The remaining notes are on the crystal's structure and ground state.", "In our tests on five chlorides and bromides, the gap in r²SCAN with a U was up to 1.5 eV too narrow. We have tested no fluoride, whose gap may be several eV too narrow.", "r²SCAN+U can choose the wrong magnetic order, or give one to a crystal that really has none.", "Where Cu is beyond divalent, the gap and the moments can be false: r²SCAN with a U gave both to LaCuO₃, whose films are paramagnetic metals (Wang et al., arXiv:2504.07369, 2025).", "With a U, an order of the d orbitals can distort a crystal far more than it really does."], "caution": "Some of these results are doubtful; see the notes after them.", "structure": {"cell": {"a": 5.39, "b": 9.693, "c": 10.038, "beta": 90.73}, "sites": [["Ag", "4a", 0, 0, 0], ["Cu", "4e", 0, 0.3314, 0.25], ["In", "4e", 0, 0.6627, 0.25], ["F", "8f", 0.1371, 0.4992, 0.14], ["F", "8f", 0.1797, 0.1831, 0.1356], ["F", "8f", 0.2, 0.1815, 0.6481]], "relaxed_in": "r²SCAN+U (U = 3 eV on Cu)", "starting_structure": "a calculated one from the Alexandria database"}, "values": {"neel_temperature_K": null}, "ground_state": {"method": "r²SCAN+U", "program": "dft", "energy_above_hull_meV_per_atom": 47, "magnetic_order": "antiferromagnetic", "kind_of_order_is_decided_in_this_method": false}, "notes_on_the_results": {"notes": ["Without a U, this fit gave KCuF₃ five times its measured temperature, so with spins on Cu none of the figures below is given as a value.", "They are fitted to E = −Σ J e·e over pairs of unit vectors, so a positive J favours parallel spins. There are 6 couplings, out to 8.0 Å, which take in those of longer bonds. The fit misses the energies by 0.00 meV per spin, where those energies span 0.26 meV per spin. The spins are Cu 1.0 μB, by the orders' net moments.", "The chief couplings in meV, each with the first atom's number of such neighbours and how their spins lie: Cu–Cu −0.06 (2 at 5.39 Å, parallel), +0.01 (4 at 5.55 Å, parallel), −0.05 (2 at 5.88 Å, opposed), −0.03 (2 at 5.94 Å, opposed), −0.02 (2 at 5.99 Å, opposed), −0.03 (2 at 8.01 Å, opposed).", "All of one atom's couplings add up to: Cu +0.20 meV. In such a sum each counts as positive where it favours this order. In the model, parallel spins lie 0.26 meV per spin above this order, with the structure held.", "Cooled in UppASD, the model ends in a spiral or canted state, 0.01 meV per spin below this order. That gain is 9.6% of the cooled state's energy. In that state the Cu–Cu pairs at 5.39 Å that are parallel in this order have a mean cosine of −0.14, and the Cu–Cu pairs at 5.94 Å that are opposed in this order have a mean cosine of −0.08.", "In a classical Monte Carlo (UppASD) the cooled state orders at 0.45 K, against 0.82 K in mean field. That state isn't the collinear order that was calculated. The Curie–Weiss temperature is −1.3 K for these classical spins.", "The remaining notes are on the crystal's structure and ground state.", "The crystal's relaxation began in space group P-31c with 18 atoms in the primitive cell, and didn't keep that symmetry.", "The magnetic order is undecided, since the lowest states are too close to rank with confidence.", "The gap depends on the order: in r²SCAN+U and on the same k-points, another state, with a net moment of 1.0 μB per formula unit, has a gap that is 0.09 eV narrower."]}, "run_times": {"this_property": ["r²SCAN+U single point, 2 runs (18 atoms, 40 k-points, spin-polarised): 20 to 34 s each on 4 vCPUs (AMD EPYC).", "r²SCAN+U single point, 13 runs (36 atoms, spin-polarised): from 10 s (20 k-points) to 27 s (24 k-points) on 16 vCPUs (AMD EPYC), summing to 4.1 min.", "UppASD, classical Heisenberg Monte Carlo temperature scan with the model's ground state (2 spins and 14 couplings per cell, supercells of some thousands of spins): 26 s on 16 vCPUs (Intel Xeon).", "Together these used 76 vCPU-minutes."]}}